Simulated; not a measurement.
{"formula": "C13H16N4OS", "space_group": "P-1", "property": "spin–orbit splittings at the band edges", "method": {"name": "r²SCAN with spin–orbit coupling", "program": "dft", "known_error": "In our tests on 11 semiconductors with no atom heavier than tellurium, r²SCAN's split-off energies were typically 5% under the measured ones (in Carrier and Wei, arXiv:cond-mat/0403409), while its gaps are usually too narrow, and its spin splittings have had only one test against measurement (Sakano et al., arXiv:1205.3005)."}, "notes": ["The bands, and so the gap, were made self-consistent with spin–orbit coupling, with no atom moved.", "The crystal has an inversion, which with time reversal keeps every level twofold, so no band's spins are split.", "Coordinates of k are in the reciprocal axes of the conventional cell.", "The remaining notes are on the crystal's structure and ground state.", "In a crystal of molecules, the gap in r²SCAN+rVV10 was typically 35 to 45% narrower than by G₀W₀ in our tests."], "structure": {"cell": {"a": 5.072, "b": 9.552, "c": 13.758, "alpha": 89.93, "beta": 102.91, "gamma": 95.16}, "sites": [["C", "2i", 0.0182, 0.1641, 0.3839], ["C", "2i", 0.0459, 0.7628, 0.9362], ["C", "2i", 0.1064, 0.2483, 0.88], ["C", "2i", 0.1045, 0.8491, 0.1069], ["C", "2i", 0.12, 0.7769, 0.8402], ["C", "2i", 0.1684, 0.3352, 0.0488], ["C", "2i", 0.1516, 0.6262, 0.6252], ["C", "2i", 0.1783, 0.8531, 0.0164], ["C", "2i", 0.2411, 0.3398, 0.9565], ["C", "2i", 0.2236, 0.4878, 0.6658], ["C", "2i", 0.3539, 0.8778, 0.8301], ["C", "2i", 0.4328, 0.4251, 0.6191], ["C", "2i", 0.5118, 0.2874, 0.6674], ["H", "2i", 0.0374, 0.4159, 0.6535], ["H", "2i", 0.0974, 0.8736, 0.4794], ["H", "2i", 0.1664, 0.2517, 0.8091], ["H", "2i", 0.2057, 0.9211, 0.1673], ["H", "2i", 0.2369, 0.4005, 0.1823], ["H", "2i", 0.2961, 0.9855, 0.8298], ["H", "2i", 0.2969, 0.4995, 0.7467], ["H", "2i", 0.339, 0.9296, 0.0058], ["H", "2i", 0.3373, 0.2083, 0.6573], ["H", "2i", 0.3535, 0.4096, 0.539], ["H", "2i", 0.4064, 0.4141, 0.9464], ["H", "2i", 0.3357, 0.7559, 0.3654], ["H", "2i", 0.4213, 0.8605, 0.7618], ["H", "2i", 0.3881, 0.4991, 0.3728], ["H", "2i", 0.4041, 0.6975, 0.2525], ["H", "2i", 0.5241, 0.8683, 0.8934], ["O", "2i", 0.3105, 0.4228, 0.1216], ["N", "2i", 0.0272, 0.302, 0.2333], ["N", "2i", 0.0337, 0.7198, 0.6745], ["N", "2i", 0.0781, 0.8053, 0.5361], ["N", "2i", 0.1845, 0.6785, 0.5407], ["S", "2i", 0.1707, 0.0239, 0.3595]], "relaxed_in": "r²SCAN+rVV10", "starting_structure": "a measured one from the Crystallography Open Database"}, "values": {"r²SCAN_gap_without_the_coupling_eV": 2.36, "r²SCAN_gap_with_the_coupling_eV": 2.35, "valence_top_at": "Γ", "conduction_bottom_at": "zone-boundary point k = (0, 0.5, −0.5)", "valence_spin_splitting_meV": 0, "valence_spin_splitting_coefficient_α_eV_Å": 0, "conduction_spin_splitting_meV": 0, "conduction_spin_splitting_coefficient_α_eV_Å": 0}, "ground_state": {"method": "r²SCAN+rVV10", "program": "dft", "energy_above_hull_meV_per_atom": 213, "magnetic_order": "none"}, "notes_on_the_results": {"notes": ["Without the coupling, neither edge is a threefold level that lies clear of the other bands, so no split-off energy is given.", "The remaining notes are on the crystal's structure and ground state.", "Its volume ends 8% smaller than in the measured structure from which it began. The calculation leaves out thermal and zero-point expansion."]}, "run_times": {"this_property": ["r²SCAN single point, 2 runs (70 atoms): 10 s (16 k-points) and 26 s (64 k-points) on 16 vCPUs (Intel Xeon).", "r²SCAN single point with band energies, 2 runs (70 atoms, 16 k-points): 35 s (bands at 51 k-points) and 52 s (bands at 80 k-points) on 16 vCPUs (Intel Xeon).", "r²SCAN+SOC single point with band energies (70 atoms, 16 k-points, with a search for the band edges over many further k-points): 16 s on 16 vCPUs (AMD EPYC).", "Together these used 37 vCPU-minutes."]}}